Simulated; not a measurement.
{"property": "binding energies and charge levels of a defect pair", "host": "α-quartz SiO₂", "formula": "SiO2", "space_group": "P3_221", "defect": "N on a site of O next to a vacancy of O", "symbol": "N_O–v_O", "method": "The defects' values and the gaps are calculated by DFT, and not measured. The main ones are the hybrid HSE06's, with PBE0's and r²SCAN's beside them where those were obtained. The program is the DFT code, a plane-wave PAW code, at 420 eV, with one mean-value k-point in each supercell. In every functional the cell is held at r²SCAN's lattice, and the host's sites and the distances between them are r²SCAN's. At each charge r²SCAN relaxed many starts in the small cell (sites, bonds made or broken, spins and random moves), and the best of those in the main cell. HSE06 then relaxed the best few at the charges that might be stable, with further starts where a carrier might settle on one atom. PBE0, whose gap is wider, relaxed HSE06's lowest states again. Charged cells have Kumagai and Oba's correction (Phys. Rev. B 89, 195205), by our own code, with the static permittivity. Band edges are the perfect crystal's in the same functional, a hybrid's from a coarse mesh plus r²SCAN's change to a fine one, and they aren't shifted to the measured gap. A state of the pair counts only if its parts' own sites are within 1.33 times the shortest distance between such sites, or a guest that has left its site is itself that near. A charge that had seemed stable with them further apart had a second search, for nearest pairs alone. Some of the pair's states weren't run in PBE0 or the large cell. A hybrid's band edges have the atoms where its own relaxed perfect supercell has them. As a check of the size, r²SCAN's lowest structures were relaxed again in the large cell. There is no spin–orbit coupling, dispersion term or vibrational energy. Each run's spin is collinear and fixed. Open shells with no net spin were tried only on dangling bonds in a covalent crystal, or where some moments had turned over by themselves. Holes on separate anions were mostly tried only with parallel spins, so their net spin is undecided.", "known_error": "Against 60 measured levels of pairs, most of them in Si and none a deep one in an oxide, this method's HSE06 missed by 0.09 eV on average and by at most 0.42, so close levels or spins may be in the wrong order, and 14 of the 60 came out metastable or at or beyond a band's edge. Against 18 measured binding energies HSE06 missed by 0.21 eV on average and by at most 0.74, nearly always binding too strongly. Other functionals' values weren't checked against measurements. Levels in wide-gap oxides and nitrides are probably less sure, since they move with the share of exact exchange. The large cell moved about 95% of r²SCAN's levels and bindings by 0.09 eV or less, though it tends to move a layered host's further. Searching 61 defects again, with three times the random moves, found a lower state in HSE06 for 5 of them, by 0.2 to 0.5 eV, and at 7 of 183 stable charges.", "definitions": "The two parts are nearest neighbours of their kinds of site, and an interstitial lies beside its partner or on an atom beside it. A binding energy is the separate parts' energy less the pair's, so it's positive where they attract. At a fixed charge the parts share it in the cheapest way that their counted states allow, which may leave a hole (h⁺) or an electron (e⁻) to the crystal. At a given Fermi level each has its own stable charge, and electrons come and go at that level. A neutral defect is the lowest of its neutral state and its charged ones with their carriers given to the crystal, at the band's edge or self-trapped. Each charge has the lowest sites, shape and spin that were found for it, so a level may join states on unlike sites. Levels are thermodynamic. Stable charges, structures and unlabelled values are HSE06's. A level at or just beyond an edge is of a localised state, and may lie inside the real gap, above all where HSE06's is too narrow. Another functional's values are for the same charges, from its own valence band, and may lie outside its own gap. They're left out where no such state was obtained in it, or its lowest isn't counted. A state isn't counted if a carrier has over 30% of its weight spread on the far half of the atoms, so shallow, hydrogen-like levels are missing, and such a donor or acceptor shows as charged across the gap. Nor is one in which the host breaks down at an extreme charge, by joining its anions with more holes than the parts bring or by further atoms leaving their sites, though most that have a milder charge's shape do count, as do most pairs with v_O at +2. Such states weren't searched in full. Where a note says that a state is so much lower as another defect, with its parts further apart or in a distorted cell, that is before any charge correction. A state's energy is its cell's less the perfect cell's, with its electrons exchanged at the valence band's top and no reservoir for its atoms. Its nearest atoms are in Å from its middle. An atom's moment is the spin in its share of the cell, which can be a neighbour's dangling bond's. A small v is a vacancy.", "notes_with_values_in_HSE06_unless_they_name_another_method": ["Some of these results are doubtful; see the notes after them."], "band_gap_eV": {"HSE06": 7.81, "PBE0": 8.57, "r2SCAN": 6.6}, "binding_energies": {"at_fixed_charge": [{"reaction": "N_O(0) + v_O(+2) → N_O–v_O(+2)", "binding_eV": {"HSE06": 0.26, "r2SCAN": 0.3}}, {"reaction": "N_O(0) + v_O(+1) → N_O–v_O(+1)", "binding_eV": {"HSE06": 2.3, "r2SCAN": 2.22}}, {"reaction": "N_O(-1) + v_O(0) → N_O–v_O(-1)", "binding_eV": {"HSE06": 0.15, "PBE0": 0.15, "r2SCAN": 0.15, "r2SCAN_in_the_large_cell": 0.14}}], "by_fermi_level_in_HSE06": [{"fermi_level": "the valence band's top", "reaction": "N_O(+1) + v_O(+2) + e⁻ → N_O–v_O(+2)", "binding_eV": {"HSE06": -1.06}}, {"fermi_level": "mid-gap", "reaction": "N_O(-1) + v_O(0) → N_O–v_O(-1)", "binding_eV": {"HSE06": 0.15}}, {"fermi_level": "the conduction band's bottom", "reaction": "N_O(-1) + v_O(-1) → N_O–v_O(-1) + e⁻", "doubt": "Undecided, since in HSE06 it would move by -0.3 eV with the rearranged states that aren't counted.", "binding_eV": {"HSE06": 0.1}}], "between_neutral_defects_in_HSE06": {"binding_eV": {"HSE06": 0.09}, "with_their_carriers_in_the_crystal": []}}, "stable_charges_in_HSE06": [2, 1, -1], "charge_transition_levels": [{"transition": "(+2/+1)", "above_valence_band_eV": {"HSE06": 1.23, "r2SCAN": 0.44}, "below_conduction_band_in_HSE06_eV": 6.58}, {"transition": "(+1/-1)", "above_valence_band_eV": {"HSE06": 3.78, "r2SCAN": 2.92}, "below_conduction_band_in_HSE06_eV": 4.03}], "levels_of_metastable_charges_between": [{"transition": "(+1/0)", "above_valence_band_eV": {"HSE06": 3.87, "r2SCAN": 2.96}, "below_conduction_band_in_HSE06_eV": 3.94}, {"transition": "(0/-1)", "above_valence_band_eV": {"HSE06": 3.69, "r2SCAN": 2.88}, "below_conduction_band_in_HSE06_eV": 4.12}], "parts_alone": {"N_O": {"stable_charges_in_HSE06": [1, 0, -1], "charge_transition_levels": [{"transition": "(+1/0)", "above_valence_band_eV": {"HSE06": 1.32, "PBE0": 1.72, "r2SCAN": 0.52, "r2SCAN_in_the_large_cell": 0.52}, "below_conduction_band_in_HSE06_eV": 6.48}, {"transition": "(0/-1)", "above_valence_band_eV": {"HSE06": 3.75, "PBE0": 4.15, "r2SCAN": 2.9, "r2SCAN_in_the_large_cell": 2.91}, "below_conduction_band_in_HSE06_eV": 4.06}]}, "v_O": {"stable_charges_in_HSE06": [2, 0, -1], "charge_transition_levels": [{"transition": "(+2/0)", "above_valence_band_eV": {"HSE06": 2.46, "PBE0": 2.86, "r2SCAN": 1.61, "r2SCAN_in_the_large_cell": 1.56}, "below_conduction_band_in_HSE06_eV": 5.35}, {"transition": "(0/-1)", "above_valence_band_eV": {"HSE06": 7.75, "PBE0": 8.16, "r2SCAN": 6.79, "r2SCAN_in_the_large_cell": 6.83}, "below_conduction_band_in_HSE06_eV": 0.05}], "levels_of_metastable_charges_between": [{"transition": "(+2/+1)", "above_valence_band_eV": {"HSE06": 3.27, "r2SCAN": 2.36}, "below_conduction_band_in_HSE06_eV": 4.54}, {"transition": "(+1/0)", "above_valence_band_eV": {"HSE06": 1.65, "r2SCAN": 0.86}, "below_conduction_band_in_HSE06_eV": 6.16}], "levels_at_or_just_beyond_an_edge_in_HSE06": [{"transition": "(-1/-2)", "above_valence_band_eV": {"HSE06": 8.13, "PBE0": 8.53, "r2SCAN": 7.24, "r2SCAN_in_the_large_cell": 7.22}, "below_conduction_band_in_HSE06_eV": -0.32, "below_conduction_band_in_PBE0_eV": 0.04}]}}, "states": [{"method": "HSE06", "charge": 3, "stable_for_fermi_levels_eV": null, "net_spin_μB": 2, "structure": "One Si lies between the sites, with 3 O at 1.56 to 1.73 Å and 1 N at 1.79 Å. One N lies on a 2-fold site of O, with 2 Si at 1.79 to 1.83 Å. A 2-fold site of O is empty, 3.14 Å from the Si and 2.90 Å from the N. A 4-fold site of Si is empty, 1.52 Å from the Si and 1.81 Å from the N. The two empty sites are 1.62 Å apart. Those two atoms are 1.79 Å apart. Its largest moments, in μB, are 1.74 on N.", "energy_eV": {"HSE06": 751.729}, "of_which_Kumagai_Oba_correction_eV": 2.81}, {"method": "HSE06", "charge": 2, "stable_for_fermi_levels_eV": [0.0, 1.23], "net_spin_μB": 1, "structure": "One Si lies between the sites, with 4 O at 1.58 to 1.81 Å. One N lies on a 2-fold site of O, with 2 Si at 1.61 to 1.72 Å. A 2-fold site of O is empty, 3.01 Å from the Si and 2.53 Å from the N. A 4-fold site of Si is empty, 1.40 Å from the Si and 3.73 Å from the N. The two empty sites are 1.62 Å apart. Those two atoms are 4.96 Å apart. Its largest moments, in μB, are 0.88 on N.", "energy_eV": {"HSE06": 751.175}, "of_which_Kumagai_Oba_correction_eV": 1.204, "nearest_atoms": ["Si -0.96 1.24 -1.67", "N 0.23 -1.83 2.04", "O -1.33 1.86 -0.26", "O -1.33 -0.30 -1.75", "O 0.56 1.44 -2.10", "Si 1.58 -1.92 1.16", "Si -1.27 -1.63 2.88", "O -1.88 2.21 -2.89"], "next_state_found": {"method": "HSE06", "higher_by_eV": {"HSE06": 0.22}, "net_spin_μB": 1, "structure": "One Si lies between the sites, with 3 O at 1.58 to 1.83 Å and 1 N at 1.66 Å. One N lies on a 2-fold site of O, with 2 Si at 1.66 to 1.71 Å. A 2-fold site of O is empty, 3.00 Å from the Si and 2.72 Å from the N. A 4-fold site of Si is empty, 1.39 Å from the Si and 1.68 Å from the N. The two empty sites are 1.62 Å apart. Those two atoms are 1.66 Å apart. Its largest moments, in μB, are 0.87 on N."}}, {"method": "HSE06", "charge": 1, "stable_for_fermi_levels_eV": [1.23, 3.78], "net_spin_μB": 0, "structure": "One Si lies between the sites, with 4 O at 1.58 to 1.81 Å. One N lies on a 2-fold site of O, with 2 Si at 1.55 to 1.63 Å. A 2-fold site of O is empty, 3.02 Å from the Si and 2.59 Å from the N. A 4-fold site of Si is empty, 1.40 Å from the Si and 3.86 Å from the N. The two empty sites are 1.62 Å apart. Those two atoms are 5.11 Å apart.", "energy_eV": {"HSE06": 752.406}, "of_which_Kumagai_Oba_correction_eV": 0.278, "nearest_atoms": ["Si -1.00 1.22 -1.72", "N 0.34 -1.78 2.19", "Si 1.50 -1.90 1.19", "O -1.36 1.85 -0.32", "O -1.39 -0.31 -1.82", "O 0.52 1.42 -2.16", "Si -1.17 -1.64 2.81", "O -1.92 2.20 -2.94"], "next_state_found": {"method": "HSE06", "higher_by_eV": {"HSE06": 0.07}, "net_spin_μB": 0, "structure": "One Si lies between the sites, with 4 O at 1.58 to 1.81 Å. One N lies on a 2-fold site of O, with 2 Si at 1.55 to 1.63 Å. A 4-fold site of Si is empty, 1.40 Å from the Si and 4.01 Å from the N. A 2-fold site of O is empty, 3.02 Å from the Si and 2.74 Å from the N. The two empty sites are 1.62 Å apart. Those two atoms are 5.28 Å apart."}}, {"method": "HSE06", "charge": 0, "stable_for_fermi_levels_eV": null, "net_spin_μB": 1, "structure": "One N lies on a 2-fold site of O, with 2 Si at 1.70 to 1.71 Å. A 2-fold site of O is empty, 2.50 Å from the N. Of the host's other atoms, these have drawn together: Si–Si from 3.06 to 2.46 Å. Its largest moments, in μB, are 0.81 on N.", "energy_eV": {"HSE06": 756.271}, "of_which_Kumagai_Oba_correction_eV": 0}, {"method": "HSE06", "charge": -1, "stable_for_fermi_levels_eV": [3.78, 7.81], "net_spin_μB": 0, "structure": "One N lies on a 2-fold site of O, with 2 Si at 1.62 Å. A 2-fold site of O is empty, 2.45 Å from the N. Of the host's other atoms, these have drawn together: Si–Si from 3.06 to 2.42 Å.", "energy_eV": {"HSE06": 759.957}, "of_which_Kumagai_Oba_correction_eV": 0.403, "nearest_atoms": ["N 0.08 -0.52 1.11", "Si -0.77 0.16 -0.09", "Si 0.33 1.74 -1.56", "Si 0.45 -1.94 1.78", "O -1.70 -0.87 -1.00"], "next_state_found": {"method": "HSE06", "higher_by_eV": {"HSE06": 0.05}, "net_spin_μB": 0, "structure": "One N lies on a 2-fold site of O, with 2 Si at 1.62 Å. A 2-fold site of O is empty, 3.11 Å from the N. Of the host's other atoms, these have drawn together: Si–Si from 3.06 to 2.43 Å."}}, {"method": "HSE06", "charge": -2, "stable_for_fermi_levels_eV": null, "net_spin_μB": 1, "structure": "One N lies on a 2-fold site of O, with 2 Si at 1.61 Å. A 2-fold site of O is empty, 3.18 Å from the N. Of the host's other atoms, these have drawn together: Si–Si from 3.06 to 2.44 Å. Its largest moments, in μB, are 0.39 on Si and 0.28 on Si.", "energy_eV": {"HSE06": 768.455}, "of_which_Kumagai_Oba_correction_eV": 1.47}], "search": {"charges_tried": [-3, -2, -1, 0, 1, 2, 3, 4, 5], "r2SCAN_relaxations_in_the_small_cell": 754, "r2SCAN_relaxations_in_the_main_cell": 93, "HSE06_relaxations": 32}, "host_crystal": {"lattice": "relaxed in r²SCAN", "primitive_cell_Å": ["4.9208 0.0000 0.0000", "-2.4604 4.2615 0.0000", "0.0000 0.0000 5.4165"], "atoms_Å": ["Si 2.3079 0.0000 3.6110", "Si -1.1539 1.9987 1.8055", "Si 1.3064 2.2628 0.0000", "O -1.0889 3.1153 2.9720", "O 0.3069 1.7608 1.1665", "O 0.7820 3.6469 4.7775", "O 3.2424 0.6146 2.4444", "O 1.3715 1.1462 4.2499", "O 2.7673 2.5007 0.6389"], "static_permittivity_in_r2SCAN_xx_yy_zz": [4.4, 4.4, 4.6], "supercells": {"small": {"atoms": 72, "nearest_image_Å": 10.1}, "main": {"atoms": 144, "nearest_image_Å": 13, "matrix": [[-2, 1, 0], [-2, -3, 0], [2, 1, 2]], "k_point": [0.23, -0.23, -0.25]}, "large": {"atoms": 288, "nearest_image_Å": 16.9}}}, "notes_on_the_results": {"notes_with_values_in_HSE06_unless_they_name_another_method": ["N_O–v_O(+2) was, in r²SCAN, 0.73 eV lower with its parts further apart, which isn't counted.", "N_O–v_O(+2) was, in HSE06, 0.72 eV lower with its parts further apart, which isn't counted.", "N_O–v_O(+2) wasn't searched in full, and its shape wasn't carried to further charges.", "N_O–v_O(+2) fits a point charge poorly, so its correction may be off by 0.2 eV, by a rough estimate.", "N_O–v_O(+1) was, in r²SCAN, 1.45 eV lower with its parts further apart, which isn't counted.", "N_O–v_O(+1) was, in HSE06, 1.52 eV lower with its parts further apart, which isn't counted.", "N_O–v_O(0) was, in r²SCAN, 1.61 eV lower with its parts further apart, which isn't counted.", "N_O–v_O(0) was, in HSE06, 1.63 eV lower with its parts further apart, which isn't counted.", "v_O(-2) has a state in which atoms of the host have left their sites to take the further electrons, which isn't counted. It would lie under the more positive charges for a Fermi level above 7.61 eV."]}, "run_times": ["search of many r²SCAN relaxations, four at a time, in the small cell, 16 runs (71 to 72 atoms): 634 to 2,711 s each on 16 vCPUs (AMD EPYC, Intel Xeon).", "r²SCAN relaxation, in the main cell, 94 runs: 29 to 552 s each on 8 vCPUs (AMD EPYC, Intel Xeon).", "HSE06 band edges, in the primitive cell (9 atoms): 14 s on 32 vCPUs (AMD EPYC).", "r²SCAN band edges, in the primitive cell, 2 runs (9 atoms): 5 to 16 s each on 32 vCPUs (AMD EPYC).", "HSE06 relaxation, in the main cell, 18 runs: 5 to 12 s each on one H100.", "r²SCAN relaxation, in the large cell: 27 s on 32 vCPUs (AMD EPYC).", "r²SCAN relaxation, in the large cell, 4 runs: 6 to 9 s each on one H100.", "PBE0 relaxation, in the main cell, 5 runs: 5 to 9 s each on one H100.", "PBE0 band edges, in the primitive cell (9 atoms): 12 s on 32 vCPUs (AMD EPYC).", "HSE06 relaxation, in the main cell, 15 runs: 83 to 2,082 s each on 16 vCPUs (Intel Xeon).", "HSE06 band edges, in the primitive cell (9 atoms): 25 s on 16 vCPUs (Intel Xeon).", "PBE0 band edges, in the primitive cell (9 atoms): 24 s on 16 vCPUs (Intel Xeon)."]}